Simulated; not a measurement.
{"formula": "V3Ga", "space_group": "Pm-3n", "property": "relaxed structure and ground state", "method": {"name": "MS2", "program": "VASP 6.6.1", "in_general": "The crystal is relaxed with density functional theory in VASP, a plane-wave PAW code, using MS2, a meta-GGA functional, with spin. DFT starts from a learned potential's guess (PET-MAD or PET-OMat) where that lies near the starting structure, and from the starting structure too where the guess goes far. A few collinear magnetic orders are tried wherever a moment survives, and the relaxation keeps the starting symmetry unless such an order lowers it. All this is at 0 K, for perfectly ordered crystals, without zero-point energy, spin–orbit coupling, a Hubbard U or long-range dispersion forces. VASP gives the energies, forces and stresses, and our own optimiser moves the atoms and the cell, with the stress corrected for the finite cutoff. In our tests, runs on one structure settled in states up to 0.17 eV per atom apart, and volumes were up to 8% too small.", "caveats": ["In our tests on magnetic metals, MS2's runs in VASP on one structure settled in states up to 0.17 eV per atom apart."]}, "structure": {"cell": {"a": 4.772}, "sites": [["V", "6c", 0.25, 0, 0.5], ["Ga", "2a", 0, 0, 0]], "relaxed_in": "MS2", "starting_structure": "a calculated one from the Materials Project", "before_relaxation": {"space_group": "Pm-3n", "cell": {"a": 4.764}, "sites": [["V", "6c", 0.25, 0, 0.5], ["Ga", "2a", 0, 0, 0]]}}, "values": {"volume_Å3_per_atom": 13.58, "density_g_per_cm3": 6.8, "formation_energy_eV_per_atom": -0.238, "band_gap_eV": 0.0, "magnetic_order": "antiferromagnetic", "net_spin_moment_μB_per_formula_unit": 0.0, "largest_atomic_spin_moment_μB": 0.89}, "notes_on_the_results": {"notes": ["Relaxed V₃Ga: space group Pm-3n, 8 atoms in the primitive cell, 13.58 Å³ per atom, 6.80 g/cm³", "Neighbours: V has 10 V (2 at 2.39 and 8 at 2.92 Å) and 4 Ga at 2.67 Å. Ga has 12 V at 2.67 Å [icosahedron].", "Formation energy: −0.238 eV per atom, from bcc V (space group Im-3m) and α-Ga (space group Cmce).", "Magnetism: antiferromagnetic, with no net moment. Spins are opposed in 2/3 of the V–V pairs at 2.39 Å and in 2/3 at 2.92 Å. The moments within atomic spheres, whose radii are about 0.4 of each atom's shortest bond and so grow with it, are V ±0.89 and ±0.56 μB.", "This is the lowest state found from 11 collinear starts. On the structure relaxed from parallel spins, rougher runs with fewer k-points give the states these energies in meV per V, by the share of V–V pairs that are opposed: this order (2/3 at 2.37 Å and 2/3 at 2.91 Å), −11.0; parallel (0.3 μB on V), 0; all at 2.37 Å and half at 2.91 Å (0.5 μB on V), +1.8; parallel (0.2 to 0.6 μB on V), +2.8. With each relaxed and with the full k-points, this state lies 14.6 meV per V below parallel spins. The list leaves out further states, from +5.3 up.", "Band gap (MS2): none, so it is a metal. The density of states at the Fermi level, averaged over about 0.1 eV, is 1.25 per eV per atom."]}, "run_times": {"this_calculation": ["VASP, MS2 single point, 13 runs: from 2.4 min (8 atoms, 54 k-points, spin-polarised, light settings) to 44 min (8 atoms, 256 k-points, spin-polarised, light settings) on 4 vCPUs (AMD EPYC), summing to 3.0 h.", "VASP, MS2 single point, 3 runs (16 atoms, spin-polarised): from 16 min (128 k-points, light settings) to 3.3 h (250 k-points) on 16 vCPUs, summing to 4.0 h.", "The learned potential PET-OMat, finite-difference Hessian to precondition DFT's relaxation, 3 runs: from 9 s (8 atoms) to 10 s (16 atoms) on 4 vCPUs (AMD EPYC), summing to 28 s.", "VASP, MS2 relaxation, 3 runs (spin-polarised): from 7.4 min (8 atoms, 256 k-points, 3 steps) to 80 min (16 atoms, 175 k-points, 4 steps) on 16 vCPUs (AMD EPYC), summing to 97 min.", "VASP, MS2 single point with band energies (16 atoms, 250 k-points, bands at 77 k-points, spin-polarised): 59 min on 16 vCPUs (AMD EPYC).", "Together these used 118 vCPU-hours."]}}